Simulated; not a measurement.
{"formula": "BaCa2MnCl8", "space_group": "P2/m", "property": "electric field gradients and quadrupole couplings", "method": {"name": "r²SCAN+U+rVV10 (U = 1.7 eV on Mn)", "program": "dft", "known_error": "In our tests on 74 crystals, none a known magnet or with a U, 83 quadrupole couplings lay typically 10% from the measured ones, but small ones can be far off, and in four salts with nearly degenerate d orbitals Fe's Mössbauer splittings were mostly 1.6 to 3 times too large."}, "notes": ["The gradients are for atoms at rest. Vzz is the tensor's principal value of largest size. A coupling is the size of eQVzz/h, for the isotope's tabulated quadrupole moment Q (Stone, IAEA, INDC(NDS)-0833, 2021). A site's number counts its element's sites in the structure's order.", "The gradients are those of the magnetic state, whose order, uneven filling of the orbitals or slight distortion can give a site a gradient or an asymmetry that the structure's symmetry forbids. Where it makes a site's atoms differ, the largest is given. An NQR line leaves out the hyperfine field of that order, which would split it.", "The remaining notes are on the crystal's structure and ground state.", "In our tests on five chlorides and bromides, the gap in r²SCAN with a U was up to 1.5 eV too narrow.", "r²SCAN+U+rVV10 can choose the wrong magnetic order, or give one to a crystal that really has none."], "caution": "Some of these results are doubtful; see the notes after them.", "structure": {"cell": {"a": 6.24, "b": 8.432, "c": 6.401, "beta": 90.92}, "sites": [["Ba", "1a", 0, 0, 0], ["Ca", "2l", 0.5, 0.2647, 0.5], ["Mn", "1b", 0, 0.5, 0], ["Cl", "2m", 0.2686, 0, 0.6163], ["Cl", "2n", 0.2496, 0.5, 0.6692], ["Cl", "4o", 0.2424, 0.2886, 0.1539]], "relaxed_in": "r²SCAN+U+rVV10 (U = 1.7 eV on Mn)", "starting_structure": "a calculated one from the Alexandria database"}, "values": {"sites": {"Ba": {"Vzz_1e21_V_per_m2": 8.36, "asymmetry": 0.59, "isotope": "137Ba", "quadrupole_coupling_size_MHz": 47.7, "highest_NQR_line_MHz": 25.2}, "Ca": {"Vzz_1e21_V_per_m2": 1.13, "asymmetry": 0.16, "isotope": "43Ca", "quadrupole_coupling_size_MHz": 1.11, "highest_NQR_line_MHz": 0.238}, "Mn": {"Vzz_1e21_V_per_m2": 2.35, "asymmetry": 0.32, "isotope": "55Mn", "quadrupole_coupling_size_MHz": 18.7, "highest_NQR_line_MHz": 5.51}, "Cl1": {"Vzz_1e21_V_per_m2": 2.94, "asymmetry": 0.75, "Vzz_axis": "along b", "isotope": "35Cl", "quadrupole_coupling_size_MHz": 5.81, "highest_NQR_line_MHz": 3.17}, "Cl2": {"Vzz_1e21_V_per_m2": -7.23, "asymmetry": 0.89, "Vzz_axis": "at 81° to its shortest bond (to Mn)", "isotope": "35Cl", "quadrupole_coupling_size_MHz": 14.3, "highest_NQR_line_MHz": 8.02}, "Cl3": {"Vzz_1e21_V_per_m2": 6.71, "asymmetry": 0.58, "Vzz_axis": "towards a neighbouring Mn", "isotope": "35Cl", "quadrupole_coupling_size_MHz": 13.3, "highest_NQR_line_MHz": 6.99}}}, "ground_state": {"method": "r²SCAN+U+rVV10", "program": "dft", "energy_above_hull_meV_per_atom": 68, "magnetic_order": "ferromagnetic", "kind_of_order_is_decided_in_this_method": false}, "notes_on_the_results": {"notes": ["By Löwdin's projections, Cl1's p orbital along the axis of Vzz holds 1.83 electrons, and the two across it 1.86 each on average; Cl2's p orbital along the axis of Vzz holds 1.93 electrons, and the two across it 1.84 each on average; Cl3's p orbital along the axis of Vzz holds 1.81 electrons, and the two across it 1.88 each on average. These counts move charge from anions to cations, so they compare only between sites with like neighbours, and to about 0.03 electron. In our tests an imbalance of under 0.2 electron followed the gradient poorly.", "Where the asymmetry is near 1, Vzz's sign and axis say little.", "The remaining notes are on the crystal's structure and ground state.", "The magnetic order is undecided, since the lowest states are too close to rank with confidence.", "The gap depends on the order: in r²SCAN+U+rVV10 and on the same k-points, another state, with opposed spins and no net moment, has a gap that is 0.15 eV wider."]}, "run_times": {"this_property": ["r²SCAN+U+rVV10 single point with electric field gradients (12 atoms, 108 k-points, spin-polarised): 32 s on 16 vCPUs (Intel Xeon).", "r²SCAN+U+rVV10 single point (12 atoms, 108 k-points, spin-polarised): 62 s on 16 vCPUs (Intel Xeon).", "Together these used 25 vCPU-minutes."]}}